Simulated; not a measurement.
{"formula": "AgRu(SO4)2", "space_group": "C2/m", "property": "phonon spectrum", "method": {"name": "harmonic phonons by finite displacements in r²SCAN", "program": "The DFT code for the forces and phonopy 4.13 for the interpolation, with our own scripts for the force constants and sums", "known_error": "In our tests of r²SCAN on magnetic insulators, mostly with a U, the highest optical frequency at Γ, without any longitudinal shift, was typically 1% from the measured one and at worst 35% (17 crystals), and the entropy, which lacks the spins' part, up to 22% too low (4)."}, "notes": ["The force constants are from frozen waves at 8 distinct wavevectors, on a superlattice that is at least 9 Å across.", "Its magnetic state has less symmetry than its space group, as has any distortion that comes with it, which can split modes, and where it makes two kinds of one named point, the softer is listed.", "The LO–TO splitting is from Born charges and ε∞ found by perturbation theory with PBEsol+U, on the crystal as relaxed in PBEsol+U, with a U of 3.5 eV on Ru, so the longitudinal modes and the highest frequency are less sure than the rest.", "The sums over the modes are given whether or not the crystal survives to each temperature, and leave out anharmonicity, thermal expansion and the spins' part.", "An instability between the calculated wavevectors could be missed, as could a weak one to a uniform strain.", "The Debye temperature is that of a Debye spectrum with the same mean frequency, and can lie far from the usual one, which rests on the sound waves.", "Wavevectors q are in the reciprocal axes of the conventional cell.", "The remaining notes are on the crystal's structure and ground state.", "r²SCAN can choose the wrong magnetic order, or give one to a crystal that really has none."], "caution": "Some of these results are doubtful; see the notes after them.", "structure": {"cell": {"a": 8.05, "b": 5.175, "c": 7.312, "beta": 89.38}, "sites": [["Ag", "2a", 0, 0, 0], ["Ru", "2c", 0, 0, 0.5], ["S", "4i", 0.3619, 0, 0.2859], ["O", "4i", 0.252, 0, 0.4476], ["O", "4i", 0.2829, 0, 0.1099], ["O", "8j", 0.0248, 0.2666, 0.7026]], "relaxed_in": "r²SCAN", "starting_structure": "a calculated one, made by putting other elements into a structure from the Materials Project or the Crystallography Open Database and relaxing it with the learned potential PET-OMat"}, "values": {"has_imaginary_modes": false, "highest_frequency_cm-1": 1280, "optical_frequencies_at_gamma_cm-1": [44, 75, 78, 116, 126, 130, 187, 194, 195, 202, 256, 284, 291, 332, 416, 431, 445, 487, 502, 570, 571, 581, 584, 683, 692, 838, 884, 919, 950, 1064, 1092, 1220, 1278], "frequencies_at_zone_boundary_cm-1": {"q = (0, 0, 1/2)": [25, 31, 46, 58, 76, 77, 108, 137, 139, 168, 183, 198, 207, 255, 289, 298, 333, 423, 435, 442, 489, 500, 571, 571, 582, 582, 683, 705, 840, 882, 925, 950, 1067, 1092, 1273, 1280], "q = (1, 0, 1/2)": [31, 66, 90, 92, 98, 103, 134, 139, 144, 161, 214, 216, 221, 242, 262, 301, 317, 353, 416, 443, 450, 513, 574, 583, 592, 592, 674, 714, 838, 889, 930, 959, 1090, 1158, 1230, 1256], "q = (1, 0, 0)": [39, 44, 72, 93, 108, 125, 127, 135, 160, 161, 204, 210, 218, 243, 267, 299, 318, 357, 420, 441, 447, 515, 571, 584, 590, 594, 678, 712, 836, 891, 934, 957, 1090, 1165, 1231, 1252], "q = (1/2, 1/2, 0)": [48, 52, 72, 99, 109, 125, 135, 149, 170, 187, 204, 224, 233, 270, 272, 292, 302, 360, 425, 435, 504, 528, 571, 577, 583, 599, 672, 693, 907, 911, 916, 1014, 1067, 1122, 1242, 1243], "q = (1/2, 1/2, 1/2)": [49, 60, 67, 90, 116, 125, 134, 152, 176, 180, 203, 223, 236, 267, 271, 295, 302, 357, 427, 433, 503, 528, 569, 572, 588, 600, 676, 690, 906, 911, 923, 1005, 1066, 1111, 1242, 1249]}, "dispersion_cm-1": {"(ζ, 0, 0)": {"ζ = 0": [0, 0, 0, 44, 78, 79, 116, 126, 129, 187, 195, 202, 202, 256, 284, 305, 332, 418, 431, 448, 487, 502, 570, 571, 583, 588, 683, 692, 838, 884, 941, 950, 1091, 1158, 1223, 1278], "ζ = 1/2*": [24, 25, 58, 72, 74, 95, 110, 138, 148, 180, 193, 206, 213, 257, 263, 300, 349, 371, 435, 440, 465, 511, 568, 580, 586, 592, 685, 701, 837, 887, 936, 955, 1086, 1167, 1226, 1265], "ζ = 1": [39, 44, 72, 93, 108, 125, 127, 135, 160, 161, 204, 210, 218, 243, 267, 299, 318, 357, 420, 441, 447, 515, 571, 584, 590, 594, 678, 712, 836, 891, 934, 957, 1090, 1165, 1231, 1252]}, "(0, ζ, 0)": {"ζ = 0": [0, 0, 0, 53, 75, 78, 116, 126, 130, 187, 194, 195, 202, 256, 291, 330, 332, 416, 431, 445, 487, 512, 570, 571, 581, 584, 683, 692, 838, 919, 950, 1051, 1064, 1091, 1220, 1278], "ζ = 1/2*": [48, 51, 79, 88, 96, 141, 143, 162, 163, 177, 214, 222, 226, 260, 275, 294, 323, 341, 427, 434, 504, 523, 575, 578, 584, 592, 679, 687, 908, 911, 917, 1034, 1064, 1108, 1235, 1249], "ζ = 1": [39, 44, 72, 93, 108, 125, 127, 135, 160, 161, 204, 210, 218, 243, 267, 299, 318, 357, 420, 441, 447, 515, 571, 584, 590, 594, 678, 712, 836, 891, 934, 957, 1090, 1165, 1231, 1252]}, "(0, 0, ζ)": {"ζ = 0": [0, 0, 0, 44, 76, 78, 126, 129, 130, 187, 194, 195, 202, 256, 284, 297, 332, 422, 431, 446, 487, 502, 570, 571, 582, 583, 683, 703, 838, 884, 926, 950, 1068, 1091, 1271, 1278], "ζ = 1/4*": [19, 26, 36, 48, 68, 81, 122, 132, 133, 178, 188, 198, 206, 255, 287, 298, 333, 422, 433, 444, 488, 501, 570, 571, 582, 583, 683, 704, 839, 883, 926, 950, 1067, 1091, 1272, 1279], "ζ = 1/2": [25, 31, 46, 58, 76, 77, 108, 137, 139, 168, 183, 198, 207, 255, 289, 298, 333, 423, 435, 442, 489, 500, 571, 571, 582, 582, 683, 705, 840, 882, 925, 950, 1067, 1092, 1273, 1280]}}, "density_of_states": {"bin_width_cm-1": 100, "percent_of_modes": [13, 17, 14, 6, 7, 15, 5, 1, 3, 7, 4, 2, 6]}, "mean_frequency_cm-1": 477, "mean_frequency_by_element_cm-1": {"Ag": 71, "Ru": 239, "S": 666, "O": 510}, "debye_temperature_of_the_mean_frequency_K": 915, "widest_gap_cm-1": 122, "branch_groups": [{"branches": 22, "range_cm-1": [0, 528], "kinetic_energy_percent": {"O": 64, "Ag": 14, "Ru": 13}}, {"branches": 4, "range_cm-1": [568, 601], "kinetic_energy_percent": {"O": 74, "S": 24}}, {"branches": 2, "range_cm-1": [672, 714], "kinetic_energy_percent": {"O": 77, "S": 21}}, {"branches": 6, "range_cm-1": [836, 1169], "kinetic_energy_percent": {"O": 72, "S": 28}}, {"branches": 2, "range_cm-1": [1220, 1280], "kinetic_energy_percent": {"O": 57, "S": 43}}], "zero_point_energy_meV_per_atom": 88.7, "vibrational_free_energy_meV_per_atom": {"50 K": 88, "100 K": 86, "200 K": 76, "298 K": 59, "600 K": -24, "1000 K": -185}, "vibrational_entropy_J_per_K_mol_atoms": {"50 K": 2.4, "100 K": 6.3, "200 K": 13.4, "298 K": 19.3, "600 K": 32.7, "1000 K": 44.3}, "isochoric_heat_capacity_J_per_K_mol_atoms": {"50 K": 3.8, "100 K": 7.7, "200 K": 13.0, "298 K": 16.5, "600 K": 21.6, "1000 K": 23.5}, "isochoric_specific_heat_at_298_K_J_per_g_K": 0.493, "mean_on_site_force_constant_N_per_m": {"Ag": 43, "Ru": 458, "S": 1136, "O": 354}, "rms_displacement_along_one_axis_at_298_K_Å": null, "rms_displacement_along_one_axis_at_0_K_Å": null, "rms_displacement_by_axis_at_298_K_Å": null}, "ground_state": {"method": "r²SCAN", "program": "dft", "energy_above_hull_meV_per_atom": 0, "magnetic_order": "antiferromagnetic"}, "notes_on_the_results": {"notes": ["No mode is imaginary at the wavevectors that were calculated. Between them the interpolation dips to 17i cm⁻¹ in a few modes, which is probably its own error. Calculated directly at q = (3/8, 1/8, 1/8), where it gave 16i, the lowest mode is 32 cm⁻¹.", "The optical frequencies at Γ are without the shift of the longitudinal modes, which takes none above the highest.", "The zone's boundary is listed only where a wave doubles the cell. The softest mode there has 81% of its kinetic energy on Ag and 19% on O, and moves the atoms mostly along b. Ag moves furthest.", "The displacements are unsettled and may be far off, and the sums at 50 to 200 K are less sure than the rest, since they rest on the longest waves, which the interpolation makes too soft.", "The forces are those of its calculated antiferromagnetic order at 0 K.", "The dispersion's lines are in the reciprocal axes of the conventional cell, and run from Γ up to the wave that doubles the primitive cell. A point with * is interpolated, which is least sure for the lowest branches, and can make a real mode imaginary. At ζ = 0 the longitudinal modes have their shift for that direction. On a superlattice under 10 Å across, a low mode with * can be off by half or more, as one was in our test of HfVGe. The moments make some equivalent directions unlike. Each line is only one of those, and its indices don't say which. Here the interpolation may well make the lowest modes too soft.", "The remaining notes are on the crystal's structure and ground state.", "Without a U, the gap in r²SCAN of a compound with moments on an open d shell can be several times too narrow.", "The ground state leaves out spin–orbit coupling, which is strong on Ru, and can change or remove the moments, and with them the order and any gap."]}, "run_times": {"this_property": ["r²SCAN single point, 179 runs (spin-polarised): from 32 s (24 atoms, 192 k-points) to 2.9 min (48 atoms, 96 k-points) on 16 vCPUs (AMD EPYC), summing to 4.3 h.", "r²SCAN single point, 18 runs (192 atoms, 30 k-points, spin-polarised): 4.5 to 6.9 min each on 32 vCPUs (AMD EPYC), summing to 99 min.", "PBEsol+U single point, 4 runs (24 atoms, spin-polarised): from 13 s (18 k-points, light settings) to 26 s (32 k-points) on 4 vCPUs (AMD EPYC), summing to 72 s.", "PBEsol+U single point (24 atoms, 144 k-points, spin-polarised): 23 s on 16 vCPUs (AMD EPYC).", "PBEsol+U search for the lowest filling of the orbitals, 2 runs (24 atoms, 8 k-points, spin-polarised, light settings): 16 to 48 s each on 4 vCPUs (AMD EPYC).", "PBEsol+U relaxation (24 atoms, 32 k-points, spin-polarised, 8 steps): 20 s on 16 vCPUs (AMD EPYC).", "PBEsol+U single point with band energies, 2 runs (24 atoms, 144 k-points, spin-polarised): 38 s (bands at 68 k-points) and 51 s (bands at 135 k-points) on 16 vCPUs (AMD EPYC).", "PBEsol+U DFPT permittivity and Born charges with their ground state (24 atoms, 60 k-points, further k-points of its own for the field's response, spin-polarised): 95 s on 16 vCPUs (AMD EPYC).", "phonopy, phonon spectrum and thermal properties from given force constants (12 atoms): 5 s on 4 vCPUs (AMD EPYC).", "phonopy, phonon density of states from given force constants (12 atoms): 5 s on 4 vCPUs (AMD EPYC).", "phonopy, phonon dispersion from given force constants (12 atoms): 2 s on 4 vCPUs (AMD EPYC).", "Together these used 123 vCPU-hours."]}}